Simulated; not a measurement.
{"material": "amorphous La₀.₇B₀.₃O₁.₅ on GaAs", "family": "amorphous insulators on silicon, germanium and other cubic channels", "design": {"channel": "GaAs", "host": "La", "guest": "B", "share": 0.3, "nitrogen": 0}, "what": "one periodic stack of amorphous La₀.₇B₀.₃O₁.₅ and GaAs(001), with two interfaces", "formula": "Ga48La35As40B15O87", "method": "A stack is periodic, with two abrupt interfaces on GaAs(001), and has no native oxide, interlayer, hydrogen or fixed charge. Both of the channel's faces end in Ga. The insulator has just enough extra anions to take the electrons of the faces' cut bonds. The insulator was melted and quenched between the faces by the learned potential PET-MAD, with every mass set to 25 u, under restraints that keep the channel whole, its back bonds free of anions, the anions apart and the film unpolarised. Then r²SCAN relaxed it for up to about eight steps at one k-point, with the channel's inner planes held, and lined up the two sides by the potentials at their atoms. The insulator's edges are medians over 6 cells of the glass alone, which PET-MAD quenched and r²SCAN relaxed. They are from PBE0 with 1/ε∞ of exact exchange, in one snapshot of PET-MAD's zero-point and 300 K vibrations. The channel's edges are HSE06's at r²SCAN's lattice, with the valence edge raised as spin–orbit coupling raises r²SCAN's. The code is our DFT code, but for the channel's lattice and spin–orbit shift and the glass's ε∞, which are VASP's.", "check_against_measurements": {"summary": "This method failed its check, against internal photoemission from one group on 12 channels and photoemission from seven groups on silicon. Between channels, a change in the insulator's conduction edge over the channel's valence edge was 0.68 eV off (root mean square), where 0.5 was allowed and predicting no change gives 0.70. A change of insulator was 0.69 eV off for electrons, against 0.64, and 0.87 for holes, against 0.92. Without silica, both were about twice as far off as predicting no change. Against internal photoemission, the conduction edges of insulators other than silica lay 0.5 eV too low on silicon, on average, and 0.5 eV too high on germanium. Barriers for holes were 0.7 eV too high on average, and Al₂O₃'s and HfO₂'s on silicon 0.9 to 2.3 eV too high. Nine of the alloy channels weren't compared, SiGe among them. The channel's gap, which the barrier for electrons subtracts, is unchecked, as are the density, the permittivity and the bonds.", "properties": {}}, "caveats": ["The potential feels no long-range field, and it sets where the ions near the interface end up, and so the interface's dipole. Melting eight pairs again in r²SCAN moved their mean barriers by up to 0.7 eV, and the standard errors leave that out.", "A stack has a gap if r²SCAN gives it over 0.3 eV at its one k-point. The others are averaged in, and the mean is unsound if they are the majority.", "By our own rule, a cell is partly crystallised if its cations' strongest Bragg peak is over half a perfect crystal's. Glassy ones have 0.15 to 0.4 of it, and some lie between.", "The hybrid's gaps of these glasses can miss those of real films by about 2 eV either way. Silica's is 9.9 eV against a measured 8.9 (Afanas'ev and Stesmans, 2000)."], "against_photoemission": "This very pair wasn't compared. In the check's AlLaO₃ on GaAs, the insulator's conduction edge over the channel's valence edge is 0.48 eV above one group's measured value, and the barrier for holes is 0.13 eV below what follows from that group's gap of the insulator. This design may miss by another amount.", "this_stack": {"electron_barrier_ev": 2.277, "hole_barrier_ev": 2.493, "r2scan_gap_at_one_k_point_ev": 1.773}, "mean_of_all_stacks": {"electron_barrier_ev": 2.252, "hole_barrier_ev": 2.517, "percent_with_a_gap": 100.0}, "partly_crystallised": false, "strongest_bragg_peak_of_the_cations": 0.16, "mean_atom_of_the_channel_faces": {"bonds_to_insulator_anions": 2.0, "bonds_to_insulator_cations": 0.0, "bonds_along_the_face": 0.0, "share_with_under_four_bonds": 0.0}, "largest_force_left_ev_angstrom": 0.266, "quench_ps": 13.8, "structure_from_learned_potential": {"lattice_angstrom": [[11.336, 0.0, 0.0], [0.0, 11.336, 0.0], [0.0, 0.0, 32.937]], "sites_fractional": [["Ga", 0.9955, 0.9933, 0.4342], ["Ga", 0.2662, 0.277, 0.4322], ["Ga", 0.9981, 0.4984, 0.4227], ["Ga", 0.2622, 0.7735, 0.4315], ["Ga", 0.4837, 0.9848, 0.4369], ["Ga", 0.7978, 0.29, 0.4319], ["Ga", 0.4796, 0.4861, 0.4271], ["Ga", 0.7898, 0.7722, 0.4358], ["As", 0.13, 0.3736, 0.3847], ["As", 0.3779, 0.1274, 0.3926], ["As", 0.1269, 0.8831, 0.3881], ["As", 0.3695, 0.6299, 0.3881], ["As", 0.6342, 0.3792, 0.3892], ["As", 0.8827, 0.1311, 0.3909], ["As", 0.6301, 0.8745, 0.3936], ["As", 0.8789, 0.6371, 0.386], ["Ga", 0.003, 0.2489, 0.3436], ["Ga", 0.254, 0.0062, 0.3454], ["Ga", 0.0062, 0.7562, 0.3435], ["Ga", 0.2511, 0.5037, 0.3433], ["Ga", 0.5052, 0.251, 0.3464], ["Ga", 0.7492, 0.0023, 0.347], ["Ga", 0.5045, 0.7523, 0.3462], ["Ga", 0.7502, 0.5051, 0.3443], ["As", 0.125, 0.125, 0.3012], ["As", 0.375, 0.375, 0.3012], ["As", 0.125, 0.625, 0.3012], ["As", 0.375, 0.875, 0.3012], ["As", 0.625, 0.125, 0.3012], ["As", 0.875, 0.375, 0.3012], ["As", 0.625, 0.625, 0.3012], ["As", 0.875, 0.875, 0.3012], ["Ga", 0.0, 0.0, 0.2581], ["Ga", 0.25, 0.25, 0.2581], ["Ga", 0.0, 0.5, 0.2581], ["Ga", 0.25, 0.75, 0.2581], ["Ga", 0.5, 0.0, 0.2581], ["Ga", 0.75, 0.25, 0.2581], ["Ga", 0.5, 0.5, 0.2581], ["Ga", 0.75, 0.75, 0.2581], ["As", 0.125, 0.375, 0.2151], ["As", 0.375, 0.125, 0.2151], ["As", 0.125, 0.875, 0.2151], ["As", 0.375, 0.625, 0.2151], ["As", 0.625, 0.375, 0.2151], ["As", 0.875, 0.125, 0.2151], ["As", 0.625, 0.875, 0.2151], ["As", 0.875, 0.625, 0.2151], ["Ga", 0.0, 0.25, 0.1721], ["Ga", 0.25, 0.0, 0.1721], ["Ga", 0.0, 0.75, 0.1721], ["Ga", 0.25, 0.5, 0.1721], ["Ga", 0.5, 0.25, 0.1721], ["Ga", 0.75, 0.0, 0.1721], ["Ga", 0.5, 0.75, 0.1721], ["Ga", 0.75, 0.5, 0.1721], ["As", 0.125, 0.125, 0.1291], ["As", 0.375, 0.375, 0.1291], ["As", 0.125, 0.625, 0.1291], ["As", 0.375, 0.875, 0.1291], ["As", 0.625, 0.125, 0.1291], ["As", 0.875, 0.375, 0.1291], ["As", 0.625, 0.625, 0.1291], ["As", 0.875, 0.875, 0.1291], ["Ga", 0.0037, 0.0005, 0.0861], ["Ga", 0.2529, 0.2487, 0.0833], ["Ga", 0.0066, 0.4951, 0.0878], ["Ga", 0.2592, 0.7472, 0.0865], ["Ga", 0.4988, 0.0023, 0.0827], ["Ga", 0.7517, 0.2435, 0.0869], ["Ga", 0.4956, 0.5019, 0.0857], ["Ga", 0.7504, 0.7506, 0.0878], ["As", 0.131, 0.3858, 0.0397], ["As", 0.3754, 0.1273, 0.0361], ["As", 0.1343, 0.8722, 0.0459], ["As", 0.3844, 0.6334, 0.0385], ["As", 0.626, 0.3728, 0.0466], ["As", 0.8784, 0.1248, 0.0414], ["As", 0.6412, 0.8753, 0.0404], ["As", 0.8796, 0.6222, 0.0496], ["Ga", 0.9678, 0.2894, 0.0041], ["Ga", 0.2335, 0.9942, 0.9962], ["Ga", 0.0108, 0.7369, 0.0087], ["Ga", 0.227, 0.5458, 0.9963], ["Ga", 0.5163, 0.2648, 0.9968], ["Ga", 0.8055, 0.9562, 0.9991], ["Ga", 0.5545, 0.7233, 0.998], ["Ga", 0.7599, 0.4952, 0.0089], ["La", 0.3684, 0.8102, 0.9026], ["La", 0.4024, 0.6191, 0.6843], ["O", 0.0993, 0.0658, 0.9706], ["O", 0.6841, 0.8429, 0.5532], ["O", 0.9246, 0.0429, 0.6445], ["La", 0.0131, 0.1362, 0.7135], ["La", 0.9789, 0.9173, 0.9155], ["La", 0.108, 0.9416, 0.6296], ["O", 0.4005, 0.7629, 0.6339], ["B", 0.3935, 0.4454, 0.9415], ["B", 0.7108, 0.4962, 0.8036], ["O", 0.6274, 0.1259, 0.7749], ["La", 0.5924, 0.7158, 0.6012], ["B", 0.8879, 0.4873, 0.5872], ["O", 0.8928, 0.4133, 0.4546], ["O", 0.9491, 0.5261, 0.7072], ["O", 0.0501, 0.6547, 0.8789], ["O", 0.8926, 0.8873, 0.4592], ["O", 0.1015, 0.8297, 0.699], ["La", 0.0978, 0.4473, 0.664], ["O", 0.8497, 0.023, 0.5588], ["O", 0.0131, 0.2475, 0.9501], ["La", 0.7971, 0.1031, 0.809], ["La", 0.9326, 0.1913, 0.5916], ["B", 0.2954, 0.4153, 0.6082], ["O", 0.1981, 0.342, 0.6063], ["O", 0.5758, 0.5675, 0.5531], ["O", 0.0989, 0.6335, 0.9767], ["B", 0.1318, 0.7273, 0.6789], ["O", 0.8626, 0.4085, 0.5553], ["La", 0.7846, 0.2007, 0.9238], ["La", 0.5426, 0.7785, 0.5024], ["O", 0.9795, 0.7878, 0.7955], ["La", 0.6717, 0.1349, 0.5267], ["La", 0.6517, 0.9281, 0.8955], ["O", 0.0247, 0.6509, 0.5191], ["O", 0.9541, 0.2236, 0.7949], ["O", 0.7871, 0.0109, 0.9463], ["O", 0.7233, 0.1932, 0.5992], ["B", 0.8956, 0.8736, 0.7861], ["O", 0.5624, 0.7592, 0.8617], ["La", 0.6048, 0.7392, 0.7964], ["O", 0.2968, 0.9098, 0.7765], ["O", 0.5913, 0.3237, 0.5406], ["O", 0.9215, 0.974, 0.766], ["O", 0.3781, 0.3778, 0.4529], ["La", 0.2727, 0.3586, 0.7609], ["B", 0.1041, 0.1638, 0.9456], ["O", 0.7832, 0.8556, 0.804], ["O", 0.2144, 0.0668, 0.5789], ["La", 0.6227, 0.3764, 0.6106], ["O", 0.8335, 0.5369, 0.899], ["B", 0.2337, 0.5618, 0.8203], ["O", 0.8564, 0.3918, 0.9787], ["La", 0.0143, 0.4775, 0.9204], ["O", 0.3176, 0.9449, 0.9523], ["B", 0.0975, 0.6569, 0.4861], ["O", 0.1894, 0.6387, 0.7013], ["O", 0.1804, 0.2478, 0.4802], ["La", 0.2434, 0.9486, 0.5246], ["O", 0.404, 0.3719, 0.5965], ["O", 0.6585, 0.5985, 0.9821], ["O", 0.5393, 0.7758, 0.9448], ["O", 0.4054, 0.2219, 0.8642], ["O", 0.4021, 0.7356, 0.7533], ["La", 0.4235, 0.0927, 0.8066], ["O", 0.5276, 0.9291, 0.626], ["O", 0.6886, 0.1181, 0.8718], ["O", 0.3759, 0.7943, 0.5446], ["O", 0.2355, 0.6692, 0.8437], ["B", 0.4193, 0.3483, 0.6881], ["O", 0.4588, 0.2924, 0.7834], ["O", 0.1522, 0.1198, 0.6669], ["O", 0.1483, 0.549, 0.7913], ["B", 0.1445, 0.7196, 0.8677], ["O", 0.1616, 0.8307, 0.8815], ["La", 0.8873, 0.8338, 0.5303], ["O", 0.6473, 0.5479, 0.8353], ["La", 0.7183, 0.4784, 0.5041], ["O", 0.1103, 0.7165, 0.6388], ["La", 0.645, 0.6102, 0.9112], ["O", 0.8169, 0.8037, 0.8911], ["La", 0.8736, 0.6694, 0.8442], ["La", 0.9484, 0.4148, 0.7676], ["B", 0.8381, 0.3193, 0.6829], ["B", 0.4169, 0.8869, 0.6349], ["O", 0.479, 0.4758, 0.9134], ["La", 0.6208, 0.2875, 0.7358], ["La", 0.3158, 0.1668, 0.6302], ["O", 0.1035, 0.5578, 0.4613], ["O", 0.536, 0.5542, 0.474], ["La", 0.0958, 0.2049, 0.847], ["O", 0.0892, 0.3299, 0.7283], ["O", 0.9319, 0.2997, 0.6573], ["O", 0.1875, 0.1792, 0.917], ["O", 0.0041, 0.5037, 0.5963], ["O", 0.7936, 0.5378, 0.6066], ["O", 0.5923, 0.1879, 0.9552], ["O", 0.9191, 0.8465, 0.981], ["La", 0.0657, 0.4265, 0.524], ["O", 0.7721, 0.5756, 0.7797], ["O", 0.0378, 0.3882, 0.8618], ["La", 0.7373, 0.9759, 0.6212], ["O", 0.712, 0.3781, 0.7979], ["O", 0.241, 0.5115, 0.5394], ["O", 0.1728, 0.7505, 0.4795], ["O", 0.0823, 0.0574, 0.4784], ["O", 0.4025, 0.346, 0.9656], ["O", 0.3239, 0.9549, 0.6452], ["La", 0.4964, 0.3831, 0.8438], ["La", 0.1608, 0.7602, 0.7622], ["O", 0.4478, 0.9787, 0.8792], ["O", 0.5038, 0.904, 0.7788], ["La", 0.3968, 0.1343, 0.9241], ["O", 0.0206, 0.2147, 0.5235], ["O", 0.5, 0.2734, 0.6707], ["O", 0.7408, 0.3863, 0.6746], ["O", 0.3007, 0.3345, 0.6845], ["O", 0.549, 0.003, 0.4878], ["O", 0.1004, 0.8541, 0.5619], ["O", 0.2926, 0.514, 0.9452], ["O", 0.7498, 0.7039, 0.4848], ["O", 0.5858, 0.5847, 0.6575], ["O", 0.2865, 0.5252, 0.6272], ["La", 0.4232, 0.4367, 0.5237], ["B", 0.0905, 0.1728, 0.4935], ["O", 0.7329, 0.2612, 0.4807], ["La", 0.2184, 0.6792, 0.5768], ["O", 0.3754, 0.8687, 0.4563], ["La", 0.7923, 0.6084, 0.6743], ["O", 0.8393, 0.2648, 0.7211], ["O", 0.2368, 0.1875, 0.7938], ["O", 0.3263, 0.4877, 0.8232], ["B", 0.3989, 0.8519, 0.7678], ["O", 0.4563, 0.4334, 0.7161], ["O", 0.9405, 0.0847, 0.8794], ["O", 0.7606, 0.7842, 0.641]]}, "structure_after_r2scan": {"lattice_angstrom": [[11.336, 0.0, 0.0], [0.0, 11.336, 0.0], [0.0, 0.0, 32.937]], "sites_fractional": [["Ga", 0.9948, 0.9851, 0.4324], ["Ga", 0.2637, 0.2741, 0.4294], ["Ga", 0.9926, 0.4961, 0.4183], ["Ga", 0.2544, 0.767, 0.4319], ["Ga", 0.4742, 0.9776, 0.4362], ["Ga", 0.7898, 0.292, 0.4316], ["Ga", 0.4788, 0.4784, 0.4258], ["Ga", 0.7812, 0.771, 0.4348], ["As", 0.1283, 0.3718, 0.3823], ["As", 0.3749, 0.1234, 0.3914], ["As", 0.1253, 0.8775, 0.3865], ["As", 0.3671, 0.6261, 0.3882], ["As", 0.6311, 0.3751, 0.3868], ["As", 0.8793, 0.1294, 0.3917], ["As", 0.6248, 0.8739, 0.3924], ["As", 0.8706, 0.6357, 0.3847], ["Ga", 0.9991, 0.2451, 0.3437], ["Ga", 0.2518, 0.0034, 0.3449], ["Ga", 0.0029, 0.7529, 0.3432], ["Ga", 0.2507, 0.5031, 0.3429], ["Ga", 0.5024, 0.2475, 0.3457], ["Ga", 0.7481, 0.0018, 0.3475], ["Ga", 0.5016, 0.7495, 0.3464], ["Ga", 0.7472, 0.5024, 0.3435], ["As", 0.125, 0.125, 0.3012], ["As", 0.375, 0.375, 0.3012], ["As", 0.125, 0.625, 0.3012], ["As", 0.375, 0.875, 0.3012], ["As", 0.625, 0.125, 0.3012], ["As", 0.875, 0.375, 0.3012], ["As", 0.625, 0.625, 0.3012], ["As", 0.875, 0.875, 0.3012], ["Ga", 0.0, 0.0, 0.2581], ["Ga", 0.25, 0.25, 0.2581], ["Ga", 0.0, 0.5, 0.2581], ["Ga", 0.25, 0.75, 0.2581], ["Ga", 0.5, 0.0, 0.2581], ["Ga", 0.75, 0.25, 0.2581], ["Ga", 0.5, 0.5, 0.2581], ["Ga", 0.75, 0.75, 0.2581], ["As", 0.125, 0.375, 0.2151], ["As", 0.375, 0.125, 0.2151], ["As", 0.125, 0.875, 0.2151], ["As", 0.375, 0.625, 0.2151], ["As", 0.625, 0.375, 0.2151], ["As", 0.875, 0.125, 0.2151], ["As", 0.625, 0.875, 0.2151], ["As", 0.875, 0.625, 0.2151], ["Ga", 0.0, 0.25, 0.1721], ["Ga", 0.25, 0.0, 0.1721], ["Ga", 0.0, 0.75, 0.1721], ["Ga", 0.25, 0.5, 0.1721], ["Ga", 0.5, 0.25, 0.1721], ["Ga", 0.75, 0.0, 0.1721], ["Ga", 0.5, 0.75, 0.1721], ["Ga", 0.75, 0.5, 0.1721], ["As", 0.125, 0.125, 0.1291], ["As", 0.375, 0.375, 0.1291], ["As", 0.125, 0.625, 0.1291], ["As", 0.375, 0.875, 0.1291], ["As", 0.625, 0.125, 0.1291], ["As", 0.875, 0.375, 0.1291], ["As", 0.625, 0.625, 0.1291], ["As", 0.875, 0.875, 0.1291], ["Ga", 0.0012, 0.002, 0.0867], ["Ga", 0.2496, 0.251, 0.084], ["Ga", 0.004, 0.4979, 0.0871], ["Ga", 0.2576, 0.7475, 0.0869], ["Ga", 0.5018, 0.998, 0.0838], ["Ga", 0.7485, 0.245, 0.0866], ["Ga", 0.495, 0.5009, 0.0857], ["Ga", 0.7509, 0.7497, 0.0869], ["As", 0.1272, 0.3869, 0.0393], ["As", 0.3717, 0.1212, 0.0405], ["As", 0.1265, 0.8685, 0.047], ["As", 0.3801, 0.6317, 0.0393], ["As", 0.6162, 0.3661, 0.0453], ["As", 0.8756, 0.1255, 0.0421], ["As", 0.6392, 0.8717, 0.0389], ["As", 0.875, 0.6201, 0.0466], ["Ga", 0.9624, 0.2902, 0.0041], ["Ga", 0.2246, 0.0031, 0.0023], ["Ga", 0.0091, 0.7363, 0.0058], ["Ga", 0.2266, 0.5419, 0.9956], ["Ga", 0.4982, 0.2495, 0.998], ["Ga", 0.8071, 0.9566, 0.9999], ["Ga", 0.5473, 0.7158, 0.998], ["Ga", 0.7468, 0.492, 0.008], ["La", 0.3334, 0.801, 0.9122], ["La", 0.3714, 0.5918, 0.6826], ["O", 0.1009, 0.0963, 0.9815], ["O", 0.6572, 0.8428, 0.557], ["O", 0.9015, 0.0021, 0.6254], ["La", 0.028, 0.1331, 0.7326], ["La", 0.9783, 0.9454, 0.9146], ["La", 0.0901, 0.9257, 0.6352], ["O", 0.369, 0.7697, 0.6494], ["B", 0.3854, 0.4201, 0.9426], ["B", 0.6751, 0.4879, 0.805], ["O", 0.6113, 0.1109, 0.7812], ["La", 0.5285, 0.7214, 0.6016], ["B", 0.8761, 0.4657, 0.5822], ["O", 0.8972, 0.4055, 0.452], ["O", 0.9075, 0.5172, 0.7042], ["O", 0.0213, 0.6563, 0.8795], ["O", 0.8896, 0.881, 0.4559], ["O", 0.0749, 0.8063, 0.7015], ["La", 0.0686, 0.4354, 0.6627], ["O", 0.8203, 0.036, 0.5417], ["O", 0.0149, 0.2623, 0.9505], ["La", 0.7822, 0.0846, 0.8149], ["La", 0.9161, 0.172, 0.5881], ["B", 0.2691, 0.4009, 0.6066], ["O", 0.1725, 0.3272, 0.6087], ["O", 0.5485, 0.5906, 0.547], ["O", 0.1024, 0.6336, 0.9743], ["B", 0.1025, 0.7046, 0.6809], ["O", 0.8702, 0.3796, 0.5516], ["La", 0.7645, 0.2046, 0.9249], ["La", 0.5333, 0.7666, 0.5021], ["O", 0.9545, 0.7704, 0.7919], ["La", 0.6506, 0.1402, 0.5232], ["La", 0.6358, 0.923, 0.9029], ["O", 0.0068, 0.6389, 0.5136], ["O", 0.9289, 0.2226, 0.7964], ["O", 0.7838, 0.0182, 0.9486], ["O", 0.6914, 0.1729, 0.5975], ["B", 0.8797, 0.8636, 0.7823], ["O", 0.606, 0.7514, 0.8617], ["La", 0.5865, 0.7312, 0.794], ["O", 0.2717, 0.8908, 0.7737], ["O", 0.5778, 0.3402, 0.5411], ["O", 0.92, 0.9701, 0.7695], ["O", 0.3737, 0.3738, 0.4517], ["La", 0.2503, 0.3618, 0.7613], ["B", 0.0983, 0.1722, 0.9489], ["O", 0.7615, 0.8482, 0.7931], ["O", 0.2116, 0.0369, 0.5865], ["La", 0.5912, 0.3537, 0.613], ["O", 0.7934, 0.5503, 0.8994], ["B", 0.2147, 0.5427, 0.8262], ["O", 0.8436, 0.3884, 0.9781], ["La", 0.9785, 0.4877, 0.9227], ["O", 0.2903, 0.946, 0.9555], ["B", 0.0849, 0.6516, 0.4823], ["O", 0.1612, 0.6142, 0.7023], ["O", 0.1693, 0.2399, 0.4745], ["La", 0.2311, 0.9272, 0.5298], ["O", 0.3765, 0.3556, 0.5941], ["O", 0.6433, 0.5902, 0.9802], ["O", 0.5203, 0.7651, 0.9447], ["O", 0.3597, 0.1885, 0.8578], ["O", 0.3757, 0.7125, 0.7533], ["La", 0.3854, 0.0713, 0.7992], ["O", 0.488, 0.9344, 0.6299], ["O", 0.6596, 0.1204, 0.8757], ["O", 0.3542, 0.7755, 0.5487], ["O", 0.2157, 0.65, 0.8499], ["B", 0.407, 0.343, 0.6926], ["O", 0.4274, 0.2638, 0.7793], ["O", 0.1111, 0.115, 0.6699], ["O", 0.1346, 0.535, 0.795], ["B", 0.1218, 0.7118, 0.8691], ["O", 0.1422, 0.8262, 0.8799], ["La", 0.8689, 0.8451, 0.5289], ["O", 0.589, 0.5276, 0.8316], ["La", 0.706, 0.482, 0.5112], ["O", 0.0776, 0.6946, 0.641], ["La", 0.6008, 0.587, 0.9088], ["O", 0.8265, 0.8651, 0.8812], ["La", 0.8397, 0.6932, 0.8475], ["La", 0.9096, 0.4167, 0.7642], ["B", 0.8171, 0.3062, 0.6798], ["B", 0.3871, 0.8933, 0.6485], ["O", 0.469, 0.4192, 0.912], ["La", 0.6075, 0.2598, 0.7355], ["La", 0.2873, 0.1576, 0.6368], ["O", 0.0989, 0.5605, 0.4547], ["O", 0.5356, 0.5486, 0.4713], ["La", 0.0762, 0.2202, 0.848], ["O", 0.0699, 0.3406, 0.7298], ["O", 0.8997, 0.3023, 0.6495], ["O", 0.1636, 0.1542, 0.9149], ["O", 0.983, 0.5085, 0.5938], ["O", 0.7678, 0.5066, 0.5955], ["O", 0.569, 0.1732, 0.9557], ["O", 0.9199, 0.8501, 0.9786], ["La", 0.0495, 0.404, 0.5126], ["O", 0.7509, 0.5714, 0.7891], ["O", 0.0103, 0.393, 0.8673], ["La", 0.6998, 0.9618, 0.6169], ["O", 0.6821, 0.372, 0.7943], ["O", 0.214, 0.4928, 0.5347], ["O", 0.1611, 0.7467, 0.4791], ["O", 0.0875, 0.0415, 0.4758], ["O", 0.3742, 0.3249, 0.9685], ["O", 0.3028, 0.9631, 0.6648], ["La", 0.4789, 0.3433, 0.8405], ["La", 0.139, 0.7366, 0.7636], ["O", 0.4303, 0.9492, 0.8842], ["O", 0.4781, 0.8878, 0.7726], ["La", 0.3774, 0.1219, 0.9212], ["O", 0.0331, 0.1918, 0.5243], ["O", 0.4713, 0.254, 0.6749], ["O", 0.7111, 0.3662, 0.6752], ["O", 0.2874, 0.355, 0.6864], ["O", 0.538, 0.0009, 0.4862], ["O", 0.069, 0.8434, 0.5626], ["O", 0.3115, 0.5163, 0.9471], ["O", 0.7368, 0.7125, 0.4846], ["O", 0.5475, 0.5564, 0.6471], ["O", 0.2603, 0.5158, 0.6219], ["La", 0.4068, 0.4476, 0.5232], ["B", 0.0935, 0.1556, 0.4912], ["O", 0.7153, 0.2774, 0.4793], ["La", 0.1534, 0.6513, 0.5743], ["O", 0.3693, 0.8605, 0.4556], ["La", 0.7593, 0.5895, 0.6624], ["O", 0.8312, 0.2502, 0.7173], ["O", 0.1903, 0.1736, 0.7827], ["O", 0.3018, 0.4614, 0.8303], ["B", 0.3735, 0.8304, 0.7645], ["O", 0.4567, 0.4219, 0.7197], ["O", 0.9201, 0.112, 0.8803], ["O", 0.7019, 0.7698, 0.6427]]}, "definitions": "The barrier for holes is the channel's valence edge less the insulator's, and that for electrons is the insulator's conduction edge less the channel's. By our own rule, the glass's valence edge passes over one filled level for every 20 anions, which in oxides usually puts it 0.2 to 0.7 eV under the highest, and with nitrogen can put it further. Its conduction edge passes over up to as many empty levels that are spread over fewer than ten atoms.", "run_times": ["r²SCAN and HSE06 on the channel's crystal in our DFT code (8 atoms): 46 s on 16 vCPUs (Intel Xeon).", "melt, quench and vibrations of the glass with PET-MAD, 6 runs (100 atoms): 1,218 to 2,133 s each on 4 vCPUs (AMD EPYC, Intel Xeon).", "r²SCAN relaxation of the glass in our DFT code, 6 runs (100 atoms): 133 to 934 s each on 16 vCPUs (AMD EPYC, Intel Xeon).", "levels of the glass in our DFT code, once with HSE06 and twice with dielectric-dependent PBE0, 6 runs (100 atoms): 219 to 405 s each on 16 vCPUs (AMD EPYC, Intel Xeon).", "melt and quench of the insulator on the channel with PET-MAD, 10 runs (225 atoms): 486 to 1,730 s each on 16 vCPUs (AMD EPYC, Intel Xeon).", "r²SCAN relaxation of the stack in our DFT code, 10 runs (225 atoms): 354 to 551 s each on 16 vCPUs (AMD EPYC)."]}